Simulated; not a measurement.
{"formula": "CaFe2Si2", "space_group": "I4/mmm", "property": "surface energy and work function", "of": {"face": "(0 0 1)", "terminations": ["Si, with 2 Fe at 1.35 Å beneath it as cut", "Ca, with Si at 1.25 Å beneath it as cut"]}, "method": {"name": "r²SCAN on a slab", "program": "dft", "known_error": "In our r²SCAN tests on four faces of Fe and Ni, work functions were 0.25 to 1.0 eV too low, and Fe's mean surface energy matched measurement; other magnets' are untested."}, "notes": ["The slab was started in the crystal's magnetic order, and no other was tried at the face.", "The surface stress is rough: in our test on one face of a metal, it went from 0.8 to 1.9 N/m with the mesh and the thickness.", "The moments are sizes, for each element's outermost atoms, however deep those lie. Each is within a sphere whose radius is about 0.4 of its atom's shortest bond, so a change in that bond at the face changes the value by that alone.", "The cut breaks 26.4 Ca–Fe (3.17 to 3.35 Å), 26.4 Ca–Si (3.01 to 3.04 Å) and 6.6 Si–Si (2.51 Å) bonds per nm², for the two new faces together.", "The slab's two sides differ, so its energy and stress are their means, and any pair of numbers is in the order of the terminations.", "The slab is bare and stoichiometric. A learned potential (PET-OMat) chose its cut and starting positions, from which r²SCAN relaxed it, with its middle held. A reconstruction may have been missed, and no other thickness was tried.", "The remaining notes are on the crystal's structure and ground state.", "r²SCAN puts the magnetic metals Cr, Fe and Co too low in energy beside many of their compounds, so one that has been made can seem unstable, most of all where that element is among its competing phases.", "r²SCAN can give a metal moments that are too large, or that the real one lacks, and can choose the wrong order."], "caution": "The crystal's structure or ground state is in some doubt; see the notes after the results.", "structure": {"cell": {"a": 3.896, "c": 10.415}, "sites": [["Ca", "2a", 0, 0, 0], ["Fe", "4d", 0, 0.5, 0.25], ["Si", "4e", 0, 0, 0.3796]], "relaxed_in": "r²SCAN", "starting_structure": "a calculated one from the Materials Project", "slab": {"atoms": 30, "thickness_A": 15.6, "surface_cell": {"a": 3.88, "b": 7.82, "gamma": 90.0}}}, "values": {"mean_surface_energy_J_per_m2": 1.49, "work_function_eV": [4.75, 2.66], "mean_tensile_surface_stress_averaged_over_directions_N_per_m": 0.6, "outer_atoms_move_out_from_slab_middle_A": [{"Si": -0.2}, {"Ca": -0.06}], "moment_within_spheres_of_topmost_atoms_μB": [{"Fe": 2.06}, {"Fe": 2.44}], "their_moment_within_spheres_in_the_crystal_μB": [{"Fe": 2.35}, {"Fe": 2.35}]}, "ground_state": {"method": "r²SCAN", "program": "dft", "energy_above_hull_meV_per_atom": 33, "magnetic_order": "antiferromagnetic"}, "notes_on_the_results": {"notes": ["Another cut of this face gives 1.45 J/m².", "The remaining notes are on the crystal's structure and ground state.", "In its magnetic order, a distortion strains the crystal by up to 1.4% and shifts atoms by up to 0.08 Å, which is averaged out in the structure that is given."]}, "run_times": {"this_property": ["The learned potential PET-OMat, first guess at the structure, which DFT may not use (10 atoms): 14 s on 4 vCPUs (AMD EPYC).", "The learned potential PET-OMat, screening and relaxations of candidate slabs, 4 runs: from 62 s (at most 96 atoms, 1 face) to 3.1 min (at most 96 atoms, 12 faces) on 16 vCPUs, summing to 6.8 min.", "r²SCAN relaxation in a fixed cell, 5 runs (spin-polarised, cell with vacuum): from 46 s to 5.5 min (both of those: 30 atoms, 50 k-points, 6 steps) on 16 vCPUs, summing to 13 min.", "r²SCAN single point, 10 runs (spin-polarised): from 26 s (10 atoms, 1,274 k-points) to 6.3 min (30 atoms, 98 k-points, cell with vacuum) on 16 vCPUs, summing to 29 min.", "Together these used 13 vCPU-hours.", "These runs were for 5 cuts of its faces together."]}}